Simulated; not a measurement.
{"material": "Ge/AlAs on Ge(110)", "family": "junctions between semiconductors of different families", "design": {"substrate": "Ge", "face": "110", "first": "Ge", "second": "AlAs"}, "junction": "Ge/AlAs on Ge(110)", "substrate": "Ge", "face": "110", "method": "VASP. Each layer is strained to the substrate's lattice and relaxed in r²SCAN+rVV10. Its band edges are HSE06's, plus the shift that spin–orbit coupling gives the valence edge in r²SCAN. A superlattice of the two, relaxed in r²SCAN, lines them up. An alloy's conduction edge is the centre of its lowest unfolded valley.", "check_against_measurements": {"summary": "Against 14 measured junctions between families, the barrier for holes missed by 0.38 eV on average and by up to 0.75. Ten have germanium or its tin alloy as one side, six of them from one laboratory, and all ten steps came out too large in size. Only two join a III–V to a II–VI, and both came out about 0.2 eV too small. The other two, with silicon and copper chloride, came out 0.6 eV too small, and silicon-rich layers were left out of these rules after that was seen. Ten were measured on (001), where the offset depends on the interface's make-up, and all were calculated on (110). Barriers for electrons missed by 0.34 on average, their changes were no better than predicting none, and the gaps weren't scored.", "properties": {"barrier for holes": {"bar": "missed, with values 0.38 eV off on average against a bar of 0.34, though its error in a change is 0.17 where predicting no change has 0.49", "least_change_taken_as_resolved": "0.65 eV"}}, "failed": {"barrier for electrons": "an error in a change of 0.34 eV, against a bar of 0.17 and 0.33 for predicting no change"}}, "limits": "The atoms are at rest and the interfaces abrupt. Each layer is taken as coherent and uniform, whether or not it could be grown so. This method's gaps are mostly too small, by up to about 0.3 eV in cubic III–V compounds, 0.5 in cubic II–VI ones and 0.9 in ZnO, so it can close a narrow gap that is really open. Real interfaces between families mix and dope each other, which is left out.", "definition": "A barrier is the step in energy that a carrier meets in passing from the first layer into the second, as the mean of the superlattice's two interfaces. For electrons it is the second layer's conduction edge less the first's, and for holes the first layer's valence edge less the second's.", "barriers_eV": {"HSE06": {"electrons": -0.006, "holes": 1.256}, "HSE06 with spin–orbit coupling": {"electrons": -0.006, "holes": 1.257}}, "alignment_as_calculated": "of type II, with electrons in the second layer and holes in the first, whose edges lie 0.71 eV apart, though its smaller barrier is near enough to zero for the method's error to change the type", "first_layer": {"material": "Ge", "cell": "four atoms", "unstrained_a_by_Vegards_law_A": 5.65, "mean_strain_in_plane_percent": 0.0, "strain_along_growth_axis_percent": -0.0, "mean_tensile_stress_in_plane_GPa": -0.1, "mean_bond_lengths_A": {"Ge–Ge": 2.447}, "band_gap_eV": {"HSE06": 0.812, "HSE06 with spin–orbit coupling": 0.716}, "HSE06_valleys_above_conduction_edge_eV": {"L": [-0.0, -0.0, 0.0, 0.0], "Γ": [0.09], "Δ": [0.24, 0.24, 0.24], "X": [0.44, 0.44, 0.44]}, "r2SCAN_splitting_of_top_two_valence_bands_eV": 0.0, "structure_before_relaxing": {"cell_A": [[3.995, 0.0, 0.0], [0.0, 5.65, 0.0], [0.0, 0.0, 3.995]], "symbols": ["Ge", "Ge", "Ge", "Ge"], "positions_A": [[0.0, 0.0, 0.999], [0.0, 1.412, 2.996], [1.998, 2.825, 2.996], [1.998, 4.238, 0.999]]}, "structure_after_relaxing": {"cell_A": [[3.995, 0.0, 0.0], [0.0, 5.65, 0.0], [0.0, 0.0, 3.995]], "symbols": ["Ge", "Ge", "Ge", "Ge"], "positions_A": [[0.0, 0.0, 0.999], [0.0, 1.412, 2.996], [1.998, 2.825, 2.996], [1.998, 4.238, 0.999]]}}, "second_layer": {"material": "AlAs", "cell": "four atoms", "unstrained_a_by_Vegards_law_A": 5.665, "mean_strain_in_plane_percent": -0.26, "strain_along_growth_axis_percent": 0.2, "mean_tensile_stress_in_plane_GPa": -0.5, "mean_bond_lengths_A": {"Al–As": 2.45}, "band_gap_eV": {"HSE06": 2.061, "HSE06 with spin–orbit coupling": 1.967}, "HSE06_valleys_above_conduction_edge_eV": {"X": [0.01, 0.01, 0.0], "Δ": [0.16, 0.16, 0.15], "L": [0.87, 0.87, 0.82, 0.82], "Γ": [0.86]}, "r2SCAN_splitting_of_top_two_valence_bands_eV": 0.021, "structure_before_relaxing": {"cell_A": [[3.995, 0.0, 0.0], [0.0, 5.65, 0.0], [0.0, 0.0, 4.012]], "symbols": ["Al", "As", "Al", "As"], "positions_A": [[0.0, 0.0, 1.003], [0.0, 1.412, 3.009], [1.998, 2.825, 3.009], [1.998, 4.238, 1.003]]}, "structure_after_relaxing": {"cell_A": [[3.995, 0.0, 0.0], [0.0, 5.65, 0.0], [0.0, 0.0, 4.014]], "symbols": ["Al", "As", "Al", "As"], "positions_A": [[0.0, 0.002, 1.003], [-0.0, 1.411, 3.01], [1.998, 2.827, 3.01], [1.998, 4.236, 1.003]]}}, "superlattice_before_relaxing": {"cell_A": [[3.995, 0.0, 0.0], [0.0, 5.65, 0.0], [0.0, 0.0, 32.036]], "symbols": ["Ge", "Ge", "Ge", "Ge", "Ge", "Ge", "Ge", "Ge", "Ge", "Ge", "Ge", "Ge", "Ge", "Ge", "Ge", "Ge", "Al", "As", "Al", "As", "Al", "As", "Al", "As", "Al", "As", "Al", "As", "Al", "As", "Al", "As"], "positions_A": [[3.995, 0.0, 0.999], [3.995, 1.412, 2.996], [1.998, 2.825, 2.996], [1.998, 4.238, 0.999], [3.995, 0.0, 4.994], [3.995, 1.412, 6.992], [1.998, 2.825, 6.992], [1.998, 4.238, 4.994], [3.995, 0.0, 8.989], [3.995, 1.412, 10.987], [1.998, 2.825, 10.987], [1.998, 4.238, 8.989], [3.995, 0.0, 12.984], [3.995, 1.412, 14.982], [1.998, 2.825, 14.982], [1.998, 4.238, 12.984], [3.995, 0.002, 16.984], [3.995, 1.411, 18.991], [1.998, 2.827, 18.991], [1.998, 4.236, 16.984], [3.995, 0.002, 20.998], [3.995, 1.411, 23.005], [1.998, 2.827, 23.005], [1.998, 4.236, 20.998], [3.995, 0.002, 25.012], [3.995, 1.411, 27.019], [1.998, 2.827, 27.019], [1.998, 4.236, 25.012], [3.995, 0.002, 29.026], [3.995, 1.411, 31.033], [1.998, 2.827, 31.033], [1.998, 4.236, 29.026]]}, "superlattice_after_relaxing": {"cell_A": [[3.995, 0.0, 0.0], [0.0, 5.65, 0.0], [0.0, 0.0, 32.036]], "symbols": ["Ge", "Ge", "Ge", "Ge", "Ge", "Ge", "Ge", "Ge", "Ge", "Ge", "Ge", "Ge", "Ge", "Ge", "Ge", "Ge", "Al", "As", "Al", "As", "Al", "As", "Al", "As", "Al", "As", "Al", "As", "Al", "As", "Al", "As"], "positions_A": [[3.995, 0.022, 1.041], [3.995, 1.513, 2.986], [1.998, 2.927, 2.999], [1.998, 4.262, 0.955], [3.995, 0.087, 4.982], [3.995, 1.498, 6.984], [1.998, 2.912, 6.999], [1.998, 4.323, 5.002], [3.995, 0.086, 8.983], [3.995, 1.498, 10.98], [1.998, 2.912, 11.0], [1.998, 4.323, 8.999], [3.995, 0.101, 12.982], [3.995, 1.437, 15.026], [1.998, 2.846, 14.94], [1.998, 4.337, 12.996], [3.995, -0.042, 16.992], [3.995, 1.327, 19.024], [1.998, 2.735, 19.001], [1.998, 4.181, 17.014], [3.995, -0.08, 21.018], [3.995, 1.333, 23.015], [1.998, 2.747, 23.001], [1.998, 4.157, 20.998], [3.995, -0.078, 25.014], [3.995, 1.332, 27.017], [1.998, 2.745, 26.997], [1.998, 4.158, 25.0], [3.995, -0.09, 29.014], [3.995, 1.356, 31.003], [1.998, 2.783, 31.024], [1.998, 4.152, 28.992]]}, "run_times": ["r²SCAN+rVV10 relaxation of a strained layer in VASP, 2 runs (4 atoms): 62 to 65 s each on 16 vCPUs (Intel Xeon).", "r²SCAN and HSE06 levels of a strained layer in VASP, 2 runs (4 atoms): 31 to 246 s each on 16 vCPUs (Intel Xeon).", "r²SCAN levels of a strained layer, without and with spin–orbit coupling, in VASP, 2 runs (4 atoms): 34 to 62 s each on 16 vCPUs (Intel Xeon).", "r²SCAN relaxation of the superlattice in VASP (32 atoms): 475 s on 16 vCPUs (Intel Xeon)."]}